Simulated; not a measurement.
{"formula": "Ba2RhIn2", "space_group": "C2/m", "property": "electric field gradients and quadrupole couplings", "method": {"name": "r²SCAN", "program": "dft", "known_error": "In our tests on 74 crystals, 83 quadrupole couplings of various elements lay typically 10% from the measured ones, and within 25% four times in five, though small ones can be far off."}, "notes": ["The gradients are for atoms at rest. Vzz is the tensor's principal value of largest size. A coupling is the size of eQVzz/h, for the isotope's tabulated quadrupole moment Q (Stone, IAEA, INDC(NDS)-0833, 2021). A site's number counts its element's sites in the structure's order.", "Spin–orbit coupling is left out, which can move the gradients at and beside In. In our tests it moved some heavy elements' by next to nothing, and Bi's in Bi₂Se₃ by over half."], "caution": "Some of these results are doubtful; see the notes after them.", "structure": {"cell": {"a": 13.026, "b": 4.358, "c": 12.481, "beta": 114.05}, "sites": [["Ba", "4i", 0.0034, 0, 0.1553], ["Ba", "4i", 0.1971, 0, 0.6304], ["Rh", "4i", 0.3197, 0, 0.1761], ["In", "4i", 0.3009, 0, 0.9427], ["In", "4i", 0.4823, 0, 0.6165]], "relaxed_in": "r²SCAN", "starting_structure": "a calculated one from the Alexandria database"}, "values": {"sites": {"Ba1": {"Vzz_1e21_V_per_m2": 7.25, "asymmetry": 0.1, "isotope": "137Ba", "quadrupole_coupling_size_MHz": 41.4, "highest_NQR_line_MHz": 20.7}, "Ba2": {"Vzz_1e21_V_per_m2": -5.23, "asymmetry": 0.75, "isotope": "137Ba", "quadrupole_coupling_size_MHz": 29.8, "highest_NQR_line_MHz": 16.3}, "Rh": {"Vzz_1e21_V_per_m2": -6.19, "asymmetry": 0.21}, "In1": {"Vzz_1e21_V_per_m2": 4.11, "asymmetry": 0.63, "Vzz_axis": "at 65° to its shortest bond (to Rh)", "isotope": "115In", "quadrupole_coupling_size_MHz": 76.7, "highest_NQR_line_MHz": 12.4}, "In2": {"Vzz_1e21_V_per_m2": 15.7, "asymmetry": 0.63, "Vzz_axis": "along b", "isotope": "115In", "quadrupole_coupling_size_MHz": 292, "highest_NQR_line_MHz": 47.1}}}, "ground_state": {"method": "r²SCAN", "program": "dft", "energy_above_hull_meV_per_atom": 29, "magnetic_order": "none"}, "notes_on_the_results": {"notes": ["By Löwdin's projections, In1's p orbital along the axis of Vzz holds 0.67 electrons, and the two across it 0.65 each on average; In2's p orbital along the axis of Vzz holds 0.60 electrons, and the two across it 0.77 each on average. These counts move charge from anions to cations, so they compare only between sites with like neighbours, and to about 0.03 electron. In our tests an imbalance of under 0.2 electron followed the gradient poorly.", "At Ba1, Ba2 and Rh, a coarser mesh of k-points may change the gradient by up to a quarter, or by 0.04 × 10²¹ V/m² where it is small."]}, "run_times": {"this_property": ["r²SCAN single point with electric field gradients, 2 runs (10 atoms): 27 s (625 k-points) and 45 s (1,458 k-points) on 16 vCPUs (AMD EPYC).", "r²SCAN single point (10 atoms, 288 k-points): 17 s on 16 vCPUs (AMD EPYC).", "Together these used 24 vCPU-minutes."]}}